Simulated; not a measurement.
{"material": "ScP on α-Ga₂O₃(11-20)", "family": "contacts to zinc oxide and gallium oxide", "design": {"semiconductor": "alpha-Ga2O3", "face": "(11-20)", "contact": "ScP"}, "name": "ScP on α-Ga₂O₃(11-20)", "semiconductor": "alpha-Ga2O3", "semiconductor_face": "(11-20)", "contact": "ScP", "contact_structure": "relaxed from COD 2310238", "contact_space_group": "Fm-3m", "spin": "none, so any magnetic order is left out", "terminating_element": null, "segregated_element": null, "method": "Periodic cells of alternating semiconductor and contact, each with two interfaces and its own orientation of the contact, which takes the strain. The learned potential PET-MAD chose each cell's endings and arrangement. Our DFT code then relaxed all but the semiconductor's middle in r²SCAN (PAW, 480 eV). A barrier joins r²SCAN's Fermi level to the bulk's HSE06 band edges through the electrostatic potential in that middle, with spin–orbit coupling in the valence edge. It and the interface energy are means of the cell's two interfaces. The interface energy is against the bulk semiconductor and the strained contact, whose strain energy is the learned potential's, at the chemical potentials given, which are in the middle of any range that is left free, and against the pure element for any added atoms. That with no reservoir has each cell at the potentials that favour it least, of those that the two crystals allow. A relaxation has settled once its forces are under 0.12 eV/Å and the next step promises under 0.03 eV, or once they are under 0.35 eV/Å and two steps have gained under 0.03 eV.", "check_against_measurements": {"summary": "This method failed its comparison with measurements on such contacts. Against published electron barriers of 28 contacts on ZnO and β-Ga₂O₃, it was 0.57 eV off (root mean square), and 0.28 eV too low on average. The difference between two contacts was 0.75 eV off, which is worse than the 0.25 eV of predicting none, as it makes barriers vary with the metal far more than measured ones do. Compounds and interface energies are unchecked. That comparison came before the search was made to favour stoichiometric faces, and a rerun of most of its cases was still worse than predicting none. The calculated gaps of ZnO and β-Ga₂O₃ are only 2.50 and 4.19 eV, against a measured 3.35 (as quoted in Allen's thesis, University of Canterbury, 2008) and 4.88 (as quoted by Mock et al., Physical Review B 96, 245205, 2017), so hole barriers are probably too low. So these values are this method's, and aren't known to be a real contact's.", "properties": {}}, "notes": ["every interface is clean and at 0 K; the search lets the outer 3 to 4 Å of each crystal mix, which for a reactive metal can take up most or all of the contact, as that may be only 11 Å thick", "the search is short and can miss the lowest arrangement, and the barriers have no image lowering or band bending", "the k-mesh is shifted to leave out the zone's centre, so states at a band's very edge aren't sampled; a negative barrier means that the Fermi level lies in the band, and its size is rough", "VASP supplied the band edges' small steps from the k-mesh to the true extrema, and the spin–orbit shift", "in choosing the cells, any more or less O than a stoichiometric face has was priced at whichever end of the semiconductor's range of chemical potentials favours it least"], "caution": "Some of these results are doubtful; see the notes after them.", "electron_barrier_eV": 0.54, "hole_barrier_eV": 4.08, "hse06_band_gap_eV": 4.62, "interface_energy_J_per_m2": -2.77, "interface_energy_with_no_reservoir_J_per_m2": 1.15, "values_are": "means over the cells", "cells_without_a_result": 0, "barrier_standard_error_eV": 0.67, "barrier_standard_error_is": "from the difference between a cell's two interfaces", "chemical_potentials_against_the_elements_eV": {"Ga": -2.59, "O": -1.72, "Sc": -1.71, "P": -1.71}, "cells": [{"contact_face": "(110)", "contact_strains_percent": [3.2, -6.3], "area_angstrom2": 38.7, "formula": "Ga32O54P10Sc15", "electron_barrier_eV": 0.54, "hole_barrier_eV": 4.08, "interface_energy_J_per_m2": -2.77, "rough_electron_barriers_at_the_semiconductors_upper_and_lower_faces_from_the_field_in_its_middle_eV": [-0.12, 1.21], "k_mesh": [6, 4, 1], "largest_force_eV_per_angstrom": 0.057, "relaxation_settled": true, "thickest_mixed_layer_angstrom": 1.6, "contact_atoms": 25, "contact_atoms_over_3.6_angstrom_from_the_semiconductors": 10, "structure_from_the_learned_potential": {"lattice_angstrom": [[5.325, 0.0, 0.0], [0.659, 7.264, 0.0], [-1.941, -0.256, 34.294]], "species": ["Sc", "P", "P", "Sc", "O", "Sc", "Sc", "O", "O", "O", "O", "O", "Ga", "Ga", "Ga", "Ga", "O", "O", "O", "O", "O", "O", "Ga", "Ga", "Ga", "Ga", "O", "O", "O", "O", "O", "O", "Ga", "Ga", "Ga", "Ga", "O", "O", "O", "O", "O", "O", "Ga", "Ga", "Ga", "Ga", "O", "O", "O", "O", "O", "O", "Ga", "Ga", "Ga", "Ga", "O", "O", "O", "O", "O", "O", "Ga", "Ga", "Ga", "Ga", "O", "O", "O", "O", "O", "O", "Ga", "Ga", "Ga", "Ga", "O", "O", "O", "O", "O", "O", "Ga", "Ga", "Ga", "O", "Ga", "O", "O", "O", "Sc", "Sc", "Sc", "O", "O", "P", "P", "Sc", "Sc", "Sc", "P", "Sc", "P", "Sc", "P", "Sc", "P", "Sc", "P", "Sc", "P"], "cartesian_positions_angstrom": [[4.876, 6.74, -13.285], [2.158, 6.538, -13.29], [1.668, 2.912, -13.068], [4.358, 2.898, -12.721], [4.081, 1.027, -11.974], [2.181, 0.909, -11.308], [2.162, 4.804, -11.229], [4.059, 4.226, -11.082], [2.469, 6.524, -10.301], [2.648, 1.878, -9.649], [1.093, 4.224, -9.606], [5.198, 6.65, -9.481], [4.585, 4.796, -9.161], [4.074, 1.017, -8.702], [1.635, 6.308, -8.62], [1.31, 2.651, -8.559], [4.711, 2.868, -8.199], [0.85, 0.801, -7.918], [3.228, 5.408, -7.896], [0.583, 5.421, -7.225], [3.506, 0.697, -6.959], [2.152, 2.952, -6.938], [4.41, 6.145, -6.298], [4.042, 2.589, -6.28], [1.998, 4.698, -6.189], [1.65, 1.026, -6.169], [3.907, 4.34, -5.519], [2.482, 6.516, -5.492], [5.484, 1.829, -5.281], [2.826, 1.815, -4.722], [1.214, 4.34, -4.489], [5.129, 6.548, -4.532], [1.357, 2.582, -3.738], [4.298, 1.05, -3.738], [4.627, 4.682, -3.738], [1.687, 6.214, -3.738], [0.873, 0.713, -2.982], [4.781, 2.919, -2.982], [3.157, 5.448, -2.76], [5.819, 5.448, -2.225], [3.536, 0.713, -2.003], [2.119, 2.919, -2.003], [4.349, 6.214, -1.246], [1.965, 4.682, -1.246], [1.635, 1.05, -1.246], [4.019, 2.582, -1.246], [3.865, 4.345, -0.489], [2.449, 6.551, -0.489], [5.49, 1.816, -0.267], [2.827, 1.816, 0.267], [1.203, 4.345, 0.489], [5.111, 6.551, 0.489], [1.357, 2.582, 1.246], [4.298, 1.05, 1.246], [4.627, 4.682, 1.246], [1.687, 6.214, 1.246], [0.873, 0.713, 2.003], [4.781, 2.919, 2.003], [3.157, 5.448, 2.225], [0.494, 5.448, 2.76], [3.536, 0.713, 2.982], [2.119, 2.919, 2.982], [4.349, 6.214, 3.738], [1.965, 4.682, 3.738], [1.635, 1.05, 3.738], [4.019, 2.582, 3.738], [3.872, 4.335, 4.519], [2.461, 6.546, 4.531], [5.499, 1.837, 4.738], [2.856, 1.847, 5.314], [1.24, 4.331, 5.542], [5.14, 6.52, 5.46], [4.352, 1.009, 6.144], [4.645, 4.719, 6.226], [1.727, 6.116, 6.281], [1.4, 2.588, 6.294], [0.923, 0.691, 6.883], [4.876, 2.989, 7.037], [3.193, 5.4, 7.23], [5.736, 5.59, 7.825], [3.784, 0.796, 7.954], [2.058, 2.647, 8.343], [4.093, 6.348, 8.592], [4.001, 2.581, 8.604], [1.187, 0.98, 8.662], [2.439, 6.756, 9.494], [1.206, 5.298, 9.532], [5.466, 1.832, 9.96], [3.692, 3.802, 9.951], [4.925, 6.421, 10.344], [1.908, 3.045, 10.593], [4.516, 0.832, 11.529], [4.583, 4.715, 11.511], [2.716, 1.58, 11.797], [2.709, 4.484, 12.312], [5.305, 2.752, 13.31], [5.357, 6.343, 13.482], [2.625, 2.753, 13.555], [2.653, 6.125, 13.625], [4.995, 0.894, 15.37], [2.659, 4.499, 15.502], [5.324, 4.503, 15.425], [2.318, 0.85, 15.375], [2.491, 2.684, 17.34], [5.482, 6.323, 17.29], [2.821, 6.324, 17.378], [5.151, 2.681, 17.28], [5.34, 4.45, 19.236], [2.307, 0.94, 19.197], [4.956, 0.888, 19.204], [2.668, 4.464, 19.305]]}, "structure_relaxed_in_r2scan": {"lattice_angstrom": [[5.325, 0.0, 0.0], [0.659, 7.264, 0.0], [-1.875, -0.309, 34.246]], "species": ["Sc", "P", "P", "Sc", "O", "Sc", "Sc", "O", "O", "O", "O", "O", "Ga", "Ga", "Ga", "Ga", "O", "O", "O", "O", "O", "O", "Ga", "Ga", "Ga", "Ga", "O", "O", "O", "O", "O", "O", "Ga", "Ga", "Ga", "Ga", "O", "O", "O", "O", "O", "O", "Ga", "Ga", "Ga", "Ga", "O", "O", "O", "O", "O", "O", "Ga", "Ga", "Ga", "Ga", "O", "O", "O", "O", "O", "O", "Ga", "Ga", "Ga", "Ga", "O", "O", "O", "O", "O", "O", "Ga", "Ga", "Ga", "Ga", "O", "O", "O", "O", "O", "O", "Ga", "Ga", "Ga", "O", "Ga", "O", "O", "O", "Sc", "Sc", "Sc", "O", "O", "P", "P", "Sc", "Sc", "Sc", "P", "Sc", "P", "Sc", "P", "Sc", "P", "Sc", "P", "Sc", "P"], "cartesian_positions_angstrom": [[4.805, 6.77, -13.284], [2.083, 6.552, -13.258], [1.6, 2.931, -13.034], [4.287, 2.888, -12.77], [4.011, 1.046, -11.953], [2.125, 0.908, -11.322], [2.099, 4.816, -11.229], [3.997, 4.259, -11.056], [2.447, 6.521, -10.259], [2.562, 1.902, -9.638], [1.025, 4.271, -9.552], [5.173, 6.698, -9.442], [4.515, 4.862, -9.249], [3.973, 1.046, -8.712], [1.603, 6.323, -8.6], [1.255, 2.672, -8.532], [4.671, 2.834, -8.179], [0.872, 0.798, -7.867], [3.238, 5.424, -7.87], [0.611, 5.444, -7.167], [3.511, 0.701, -6.93], [2.135, 2.957, -6.912], [4.42, 6.144, -6.308], [4.049, 2.585, -6.297], [2.017, 4.701, -6.178], [1.656, 1.02, -6.16], [3.916, 4.331, -5.503], [2.505, 6.518, -5.453], [5.481, 1.832, -5.254], [2.824, 1.811, -4.694], [1.224, 4.342, -4.462], [5.131, 6.542, -4.506], [1.357, 2.582, -3.738], [4.298, 1.05, -3.738], [4.627, 4.682, -3.738], [1.687, 6.214, -3.738], [0.873, 0.713, -2.982], [4.781, 2.919, -2.982], [3.157, 5.448, -2.76], [5.819, 5.448, -2.225], [3.536, 0.713, -2.003], [2.119, 2.919, -2.003], [4.349, 6.214, -1.246], [1.965, 4.682, -1.246], [1.635, 1.05, -1.246], [4.019, 2.582, -1.246], [3.865, 4.345, -0.489], [2.449, 6.551, -0.489], [5.49, 1.816, -0.267], [2.827, 1.816, 0.267], [1.203, 4.345, 0.489], [5.111, 6.551, 0.489], [1.357, 2.582, 1.246], [4.298, 1.05, 1.246], [4.627, 4.682, 1.246], [1.687, 6.214, 1.246], [0.873, 0.713, 2.003], [4.781, 2.919, 2.003], [3.157, 5.448, 2.225], [0.494, 5.448, 2.76], [3.536, 0.713, 2.982], [2.119, 2.919, 2.982], [4.349, 6.214, 3.738], [1.965, 4.682, 3.738], [1.635, 1.05, 3.738], [4.019, 2.582, 3.738], [3.877, 4.338, 4.5], [2.46, 6.544, 4.512], [5.498, 1.835, 4.712], [2.852, 1.841, 5.288], [1.248, 4.327, 5.523], [5.145, 6.524, 5.44], [4.362, 1.019, 6.136], [4.654, 4.715, 6.22], [1.723, 6.117, 6.278], [1.431, 2.602, 6.319], [0.912, 0.69, 6.867], [4.864, 2.971, 6.996], [3.2, 5.413, 7.194], [5.738, 5.562, 7.788], [3.762, 0.789, 7.929], [2.069, 2.666, 8.243], [4.091, 6.342, 8.577], [4.018, 2.574, 8.596], [1.226, 1.009, 8.643], [2.438, 6.76, 9.458], [1.186, 5.332, 9.531], [5.466, 1.845, 9.896], [3.673, 3.804, 9.911], [4.954, 6.397, 10.283], [1.935, 3.07, 10.651], [4.526, 0.828, 11.517], [4.559, 4.708, 11.532], [2.724, 1.549, 11.731], [2.696, 4.431, 12.259], [5.316, 2.735, 13.235], [5.346, 6.325, 13.436], [2.636, 2.697, 13.551], [2.635, 6.097, 13.594], [4.987, 0.849, 15.369], [2.651, 4.466, 15.462], [5.314, 4.467, 15.393], [2.31, 0.818, 15.348], [2.484, 2.662, 17.301], [5.473, 6.286, 17.265], [2.809, 6.292, 17.345], [5.145, 2.652, 17.258], [5.324, 4.429, 19.2], [2.307, 0.91, 19.169], [4.956, 0.867, 19.166], [2.656, 4.422, 19.284]]}}], "notes_on_the_results": {"notes": ["in cell 1 one or more of the contact's atoms have at least four O neighbours, as in their oxide, which the mixed layer's thickness can miss; the barrier is that of this reacted interface", "in cell 1 the two interfaces together hold much more O than the semiconductor's formula gives, as the search could add and remove atoms; a real contact with less O to draw on could have another barrier", "at electron barriers under 0.27 eV the Fermi level is inside r²SCAN's own conduction band, whose electrons may hold the barrier up", "in its cell the two crystals have mixed, so the interface isn't abrupt: the barrier there is that of the mixed layer found, and not of the contact's own crystal and face, and the interface energy includes the heat of that reaction, as far as this thin cell and short search let it go", "the search could add or remove atoms at the chemical potentials given, as if from a reservoir, and the interface energy includes what that gained; had the two crystals been their only source, with pure elements left over, the same cells would give 1.15 J/m², or less if those elements reacted in turn"]}, "run_times": ["structure search with the learned potential PET-MAD (111 atoms): 721 s on 16 vCPUs (AMD EPYC).", "r²SCAN relaxation in our DFT code (111 atoms): 157 s on 16 vCPUs (AMD EPYC).", "r²SCAN single point in our DFT code (111 atoms): 327 s on 16 vCPUs (AMD EPYC)."]}